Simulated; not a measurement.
{"formula": "W2Ru5Ir", "space_group": "Amm2", "property": "electric field gradients and quadrupole couplings", "method": {"name": "r²SCAN", "program": "dft", "known_error": "These runs use's own PAW data, which differ from the ground state's."}, "notes": ["The gradients are for atoms at rest. Vzz is the tensor's principal value of largest size. A coupling is the size of eQVzz/h, for the isotope's tabulated quadrupole moment Q (Stone, IAEA, INDC(NDS)-0833, 2021). A site's number counts its element's sites in the structure's order.", "Spin–orbit coupling is left out, which can move the gradients at and beside W and Ir. In our tests it moved some heavy elements' by next to nothing, and Bi's in Bi₂Se₃ by over half.", "We haven't compared a gradient at W1 and W2 with measurement, so the known error doesn't cover it."], "values": {"sites": {"W1": {"Vzz_1e21_V_per_m2": -8.21, "asymmetry": 0.19}, "W2": {"Vzz_1e21_V_per_m2": -7.17, "asymmetry": 0.04}, "Ru1": {"Vzz_1e21_V_per_m2": -3.37, "asymmetry": 0.21, "isotope": "101Ru", "quadrupole_coupling_size_MHz": 37.5, "highest_NQR_line_MHz": 11.2}, "Ru2": {"Vzz_1e21_V_per_m2": -3.73, "asymmetry": 0.15, "isotope": "101Ru", "quadrupole_coupling_size_MHz": 41.5, "highest_NQR_line_MHz": 12.4}, "Ru3": {"Vzz_1e21_V_per_m2": -3.42, "asymmetry": 0.37, "isotope": "101Ru", "quadrupole_coupling_size_MHz": 38.0, "highest_NQR_line_MHz": 11.1}, "Ir": {"Vzz_1e21_V_per_m2": -8.32, "asymmetry": 0.14, "Vzz_axis": "along a", "isotope": "191Ir", "quadrupole_coupling_size_MHz": 164, "highest_NQR_line_MHz": 82.4}}}, "structure": {"cell": {"a": 4.344, "b": 5.477, "c": 9.481}, "sites": [["W", "2a", 0, 0, 0], ["W", "2b", 0.5, 0, 0.3314], ["Ru", "2a", 0, 0, 0.4983], ["Ru", "4d", 0, 0.2487, 0.2473], ["Ru", "4e", 0.5, 0.2481, 0.0828], ["Ir", "2b", 0.5, 0, 0.8313]], "relaxed_in": "r²SCAN", "starting_structure": "a calculated one from the Open Quantum Materials Database"}, "ground_state": {"method": "r²SCAN", "program": "dft", "energy_above_hull_meV_per_atom": 0, "magnetic_order": "none"}, "notes_on_the_results": {"notes": ["By Löwdin's projections in the DFT code, Ir's d orbitals hold 7.83 electrons, and dxy + dx²−y² − (dxz + dyz)/2 − dz² is 0.00, with z along the axis of Vzz. These counts move charge from anions to cations, so they compare only between sites with like neighbours, and to about 0.03 electron. A positive imbalance makes Vzz more positive, but uneven p orbitals, which aren't counted, often outweigh it.", "The gradient at Ir is less sure than the known error says.", "At W1, W2, Ru1, Ru2 and Ru3, a coarser mesh of k-points may change the gradient by up to a quarter, or by 0.04 × 10²¹ V/m² where it is small."]}, "run_times": {"this_property": ["r²SCAN single point with electric field gradients (8 atoms, 3,744 k-points): 2.5 min on 4 vCPUs (Intel Xeon).", "r²SCAN single point with electric field gradients on a coarser k-mesh as a check (8 atoms, 1,728 k-points): 2.1 min on 4 vCPUs (Intel Xeon).", "r²SCAN single point (8 atoms, 864 k-points): 61 s on 4 vCPUs (AMD EPYC).", "Together these used 22 vCPU-minutes."]}}